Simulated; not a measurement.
{"formula": "Pd3P2S8", "space_group": "P-3m1", "property": "shifts of the vibrations at Γ with pressure", "method": {"name": "harmonic modes at Γ, from force constants by displacements in r²SCAN+rVV10, in cells with 2% less and more volume, with the shape and atoms relaxed", "program": "The DFT code, with our own scripts for the modes and their slopes", "known_error": "In our tests on 14 insulators without moments, half of 62 measured slopes, all under 10 cm⁻¹ per GPa, were met within 0.4, and nine in ten within 1.1."}, "notes": ["A Grüneisen parameter is −d ln ν/d ln V, and a slope is that times the frequency over the bulk modulus, both at zero pressure and 0 K.", "In our tests, two codes' Grüneisen parameters differed by up to 0.15 for lines above 170 cm⁻¹, and mostly by up to 0.4 for those from 90 to 150, and none under 90 was compared. For a line near 90 cm⁻¹ that pressure softens fast, they were −5.9 and −4.4.", "Polar modes are taken at their transverse frequencies.", "The remaining notes are on the crystal's structure and ground state.", "The gap in r²SCAN+rVV10 is typically 20 to 30% too narrow, by our tests."], "structure": {"cell": {"a": 6.882, "c": 7.242}, "sites": [["Pd", "3e", 0.5, 0, 0], ["P", "2d", "1/3", "2/3", 0.3333], ["S", "2d", "1/3", "2/3", 0.5972], ["S", "6i", 0.1794, 0.8206, 0.1872]], "relaxed_in": "r²SCAN+rVV10", "starting_structure": "a measured one from the Crystallography Open Database"}, "values": {"highest_mode_slope_cm-1_per_GPa": 0.4, "highest_mode_gruneisen_parameter": 0.01, "least_gruneisen_parameter_of_modes_from_50_cm-1": -0.2, "modes": [{"frequency_cm-1": 80, "symmetry": "Eu", "allowed_in": "infrared", "gruneisen_parameter": 1.1, "slope_cm-1_per_GPa": 4.8, "kinetic_energy_and_motion": "S 58%, Pd 39%"}, {"frequency_cm-1": 85, "symmetry": "A1u", "allowed_in": "neither Raman nor infrared", "gruneisen_parameter": 0.0, "slope_cm-1_per_GPa": -0.1, "kinetic_energy_and_motion": "Pd 65%, S 35%"}, {"frequency_cm-1": 100, "symmetry": "Eg", "allowed_in": "Raman", "gruneisen_parameter": 1.1, "slope_cm-1_per_GPa": 5.7, "kinetic_energy_and_motion": "S 87%"}, {"frequency_cm-1": 112, "symmetry": "Eu", "allowed_in": "infrared", "gruneisen_parameter": -0.2, "slope_cm-1_per_GPa": -1.3, "kinetic_energy_and_motion": "Pd 72%, S 27%"}, {"frequency_cm-1": 127, "symmetry": "A2u", "allowed_in": "infrared", "gruneisen_parameter": 0.0, "slope_cm-1_per_GPa": -0.2, "kinetic_energy_and_motion": "Pd 88%"}, {"frequency_cm-1": 149, "symmetry": "Eu", "allowed_in": "infrared", "gruneisen_parameter": 0.0, "slope_cm-1_per_GPa": 0.2, "kinetic_energy_and_motion": "Pd 50%, S 50%"}, {"frequency_cm-1": 187, "symmetry": "Eg", "allowed_in": "Raman", "gruneisen_parameter": -0.14, "slope_cm-1_per_GPa": -1.3, "kinetic_energy_and_motion": "S 74%, P 26%; bends PS₄ groups"}, {"frequency_cm-1": 193, "symmetry": "A1g", "allowed_in": "Raman", "gruneisen_parameter": 0.52, "slope_cm-1_per_GPa": 5.4, "kinetic_energy_and_motion": "S 67%, P 33%; shifts PS₄ groups"}, {"frequency_cm-1": 239, "symmetry": "Eu", "allowed_in": "infrared", "gruneisen_parameter": -0.08, "slope_cm-1_per_GPa": -1.1, "kinetic_energy_and_motion": "S 51%, P 34%, Pd 15%; bends PS₄ groups"}, {"frequency_cm-1": 252, "symmetry": "A2u", "allowed_in": "infrared", "gruneisen_parameter": 0.0, "slope_cm-1_per_GPa": 0.0, "kinetic_energy_and_motion": "S 55%, P 26%, Pd 19%; bends PS₄ groups"}, {"frequency_cm-1": 264, "symmetry": "Eg", "allowed_in": "Raman", "gruneisen_parameter": 0.36, "slope_cm-1_per_GPa": 5.0, "kinetic_energy_and_motion": "S 100%; stretches Pd–S"}, {"frequency_cm-1": 267, "symmetry": "A2g", "allowed_in": "neither Raman nor infrared", "gruneisen_parameter": -0.06, "slope_cm-1_per_GPa": -0.8, "kinetic_energy_and_motion": "S 100%; turns PS₄ groups"}, {"frequency_cm-1": 286, "symmetry": "Eu", "allowed_in": "infrared", "gruneisen_parameter": 0.25, "slope_cm-1_per_GPa": 3.8, "kinetic_energy_and_motion": "S 60%, Pd 40%; stretches Pd–S"}, {"frequency_cm-1": 291, "symmetry": "A2u", "allowed_in": "infrared", "gruneisen_parameter": 0.28, "slope_cm-1_per_GPa": 4.4, "kinetic_energy_and_motion": "S 57%, Pd 43%; stretches Pd–S"}, {"frequency_cm-1": 311, "symmetry": "A1g", "allowed_in": "Raman", "gruneisen_parameter": 0.31, "slope_cm-1_per_GPa": 5.0, "kinetic_energy_and_motion": "S 94%; bends PS₄ groups"}, {"frequency_cm-1": 313, "symmetry": "Eu", "allowed_in": "infrared", "gruneisen_parameter": 0.17, "slope_cm-1_per_GPa": 2.9, "kinetic_energy_and_motion": "S 68%, Pd 32%; stretches Pd–S"}, {"frequency_cm-1": 314, "symmetry": "Eg", "allowed_in": "Raman", "gruneisen_parameter": 0.05, "slope_cm-1_per_GPa": 0.9, "kinetic_energy_and_motion": "S 97%; bends PS₄ groups"}, {"frequency_cm-1": 315, "symmetry": "A1u", "allowed_in": "neither Raman nor infrared", "gruneisen_parameter": 0.08, "slope_cm-1_per_GPa": 1.4, "kinetic_energy_and_motion": "S 65%, Pd 35%; turns PS₄ groups"}, {"frequency_cm-1": 409, "symmetry": "A2u", "allowed_in": "infrared", "gruneisen_parameter": 0.2, "slope_cm-1_per_GPa": 4.4, "kinetic_energy_and_motion": "S 98%; stretches P–S symmetrically"}, {"frequency_cm-1": 412, "symmetry": "A1g", "allowed_in": "Raman", "gruneisen_parameter": 0.21, "slope_cm-1_per_GPa": 4.6, "kinetic_energy_and_motion": "S 99%; stretches P–S symmetrically"}, {"frequency_cm-1": 479, "symmetry": "Eg", "allowed_in": "Raman", "gruneisen_parameter": 0.12, "slope_cm-1_per_GPa": 3.0, "kinetic_energy_and_motion": "P 59%, S 41%; stretches P–S antisymmetrically"}, {"frequency_cm-1": 487, "symmetry": "Eu", "allowed_in": "infrared", "gruneisen_parameter": 0.12, "slope_cm-1_per_GPa": 3.2, "kinetic_energy_and_motion": "P 52%, S 46%; stretches P–S antisymmetrically"}, {"frequency_cm-1": 711, "symmetry": "A2u", "allowed_in": "infrared", "gruneisen_parameter": 0.07, "slope_cm-1_per_GPa": 2.6, "kinetic_energy_and_motion": "P 59%, S 41%; stretches P–S antisymmetrically"}, {"frequency_cm-1": 717, "symmetry": "A1g", "allowed_in": "Raman", "gruneisen_parameter": 0.01, "slope_cm-1_per_GPa": 0.4, "kinetic_energy_and_motion": "P 60%, S 40%; stretches P–S antisymmetrically"}], "bulk_modulus_GPa": 19, "percent_change_of_axes_for_1_percent_of_volume": {"a": 0.41, "c": 0.18}}, "measured": ["The measured highest Raman-active phonon that isn't an LO mode is 720 cm⁻¹, by Raman scattering, on bulk crystals (Wu et al., ACS Applied Nano Materials, 2021).", "A measured frequency includes anharmonicity, which a harmonic one leaves out, and a mode that the measurement doesn't see can lie higher.", "Measured: bulk modulus 17 GPa (powder, synchrotron XRD in a diamond anvil cell)."], "ground_state": {"method": "r²SCAN+rVV10", "program": "dft", "energy_above_hull_meV_per_atom": 0, "magnetic_order": "none"}, "notes_on_the_results": {"notes": ["A separate calculation of its harmonic spectrum, by frozen waves, found no imaginary mode at its own wavevectors."]}, "run_times": {"this_property": ["r²SCAN+rVV10 relaxation in a fixed cell, 5 runs (13 atoms, 144 k-points): from 6 s (1 step) to 15 s (6 steps) on 16 vCPUs (AMD EPYC), summing to 49 s.", "r²SCAN+rVV10 finite-difference Γ-point phonons with their ground state, 3 runs (13 atoms, 4×4×4 k-mesh): 40 to 51 s each on 16 vCPUs (AMD EPYC), summing to 2.2 min.", "Together these used 49 vCPU-minutes."]}}